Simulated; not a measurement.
{"series": "Ions by the loss of CH from fluorovinyl radicals, in the gas", "what_changes": "the number and places of the fluorines", "about": "These values are gathered from the members' own records, and the series may have further members that aren't given here. A pair of members is compared in the methods that have both. The methods disagree on it if two put it in opposite orders, each by more than any stated margin, and it's otherwise too close to tell if one is within that margin. Signs are counted likewise. A percentage is null where the mean size is within the margin. Agreement between methods doesn't show that they're right.", "quantities": [{"quantity": "the threshold at 0 K of dissociative attachment, with the electron on what is lost, in eV", "methods_and_checks": ["A threshold is the least energy that an electron has to bring for the parts at rest, with no barrier or resonance calculated, and a negative one means that the step gives out energy. Single points in PySCF, in a triple-zeta basis with diffuse functions (quadruple zeta for CCSD(T)), on ωB97X-D3(BJ) structures, with a shared spin–orbit shift and, unless the value is vertical, zero-point energy. A member may never have been made. Each ion has the lowest form that any start reached. Other isomers weren't searched for, and may lie lower. Thresholds of attachment aren't checked against measurements."], "members": [{"member": "e⁻ + C2H3 → CH2 + CH⁻", "ωB97M-V": 5.81, "PBE0-D3(BJ)": 5.78, "r²SCAN-D4": 5.58, "B2GP-PLYP-D3(BJ)": 5.82, "CCSD(T)": 5.79}, {"member": "e⁻ + CHF=CH → CHF + CH⁻", "ωB97M-V": 5.07, "PBE0-D3(BJ)": 5.38, "r²SCAN-D4": 5.24, "B2GP-PLYP-D3(BJ)": 5.24, "CCSD(T)": 5.08}, {"member": "e⁻ + CF2=CH → CF2 + CH⁻", "ωB97M-V": 3.58, "PBE0-D3(BJ)": 3.9, "r²SCAN-D4": 3.84, "B2GP-PLYP-D3(BJ)": 3.75, "CCSD(T)": 3.59}], "agreement": {"margin": 0.05, "all methods": {"on_each_member's_sign": {"agree": 3, "disagree": 0}, "on_each_pair's_order": {"agree": 3, "disagree": 0}}, "PBE0-D3(BJ) against ωB97M-V": {"on_each_member's_sign": {"agree": 3, "disagree": 0}, "on_each_pair's_order": {"agree": 3, "disagree": 0}, "mean_difference": 0.2, "mean_absolute_difference_as_percent_of_the_mean_size": 4.6, "mean_absolute_difference_in_changes_between_members_as_percent_of_their_mean_size": 15.7}, "r²SCAN-D4 against ωB97M-V": {"on_each_member's_sign": {"agree": 3, "disagree": 0}, "on_each_pair's_order": {"agree": 3, "disagree": 0}, "mean_difference": 0.0667, "mean_absolute_difference_as_percent_of_the_mean_size": 4.6, "mean_absolute_difference_in_changes_between_members_as_percent_of_their_mean_size": 22.0}, "B2GP-PLYP-D3(BJ) against ωB97M-V": {"on_each_member's_sign": {"agree": 3, "disagree": 0}, "on_each_pair's_order": {"agree": 3, "disagree": 0}, "mean_difference": 0.117, "mean_absolute_difference_as_percent_of_the_mean_size": 2.4, "mean_absolute_difference_in_changes_between_members_as_percent_of_their_mean_size": 7.2}, "CCSD(T) against ωB97M-V": {"on_each_member's_sign": {"agree": 3, "disagree": 0}, "on_each_pair's_order": {"agree": 3, "disagree": 0}, "mean_difference": 0.0, "mean_absolute_difference_as_percent_of_the_mean_size": 0.3, "mean_absolute_difference_in_changes_between_members_as_percent_of_their_mean_size": 1.3}}}, {"quantity": "the threshold at 0 K of dissociative ionisation, in eV", "methods_and_checks": ["A threshold is the least energy that an electron has to bring for the parts at rest, with no barrier or resonance calculated, and a negative one means that the step gives out energy. Single points in PySCF, in a triple-zeta basis with diffuse functions (quadruple zeta for CCSD(T)), on ωB97X-D3(BJ) structures, with a shared spin–orbit shift and, unless the value is vertical, zero-point energy. A member may never have been made. Each ion has the lowest form that any start reached. Other isomers weren't searched for, and may lie lower. The check that follows covers only the members that are marked as within it. On 16 measured thresholds of dissociative ionisation (of halomethanes, three hydrides and three carbonyls), ωB97M-V is off by a mean of 0.25 eV (2.1%), which passes the limit of 3% that was set beforehand, as do its trends."], "members": [{"member": "e⁻ + C2H3 → CH2⁺ + CH + 2 e⁻", "ωB97M-V": 17.33, "PBE0-D3(BJ)": 17.65, "r²SCAN-D4": 17.72, "B2GP-PLYP-D3(BJ)": 17.26, "CCSD(T)": 17.33}, {"member": "e⁻ + CF2=CH → CF2⁺ + CH + 2 e⁻", "ωB97M-V": 16.21, "PBE0-D3(BJ)": 16.42, "r²SCAN-D4": 16.4, "B2GP-PLYP-D3(BJ)": 16.18, "CCSD(T)": 16.19}], "agreement": {"margin": 0.05, "all methods": {"on_each_member's_sign": {"agree": 2, "disagree": 0}, "on_each_pair's_order": {"agree": 1, "disagree": 0}}, "PBE0-D3(BJ) against ωB97M-V": {"on_each_member's_sign": {"agree": 2, "disagree": 0}, "on_each_pair's_order": {"agree": 1, "disagree": 0}, "mean_difference": 0.265, "mean_absolute_difference_as_percent_of_the_mean_size": 1.6, "mean_absolute_difference_in_changes_between_members_as_percent_of_their_mean_size": 9.8}, "r²SCAN-D4 against ωB97M-V": {"on_each_member's_sign": {"agree": 2, "disagree": 0}, "on_each_pair's_order": {"agree": 1, "disagree": 0}, "mean_difference": 0.29, "mean_absolute_difference_as_percent_of_the_mean_size": 1.7, "mean_absolute_difference_in_changes_between_members_as_percent_of_their_mean_size": 17.9}, "B2GP-PLYP-D3(BJ) against ωB97M-V": {"on_each_member's_sign": {"agree": 2, "disagree": 0}, "on_each_pair's_order": {"agree": 1, "disagree": 0}, "mean_difference": -0.05, "mean_absolute_difference_as_percent_of_the_mean_size": 0.3, "mean_absolute_difference_in_changes_between_members_as_percent_of_their_mean_size": 3.6}, "CCSD(T) against ωB97M-V": {"on_each_member's_sign": {"agree": 2, "disagree": 0}, "on_each_pair's_order": {"agree": 1, "disagree": 0}, "mean_difference": -0.01, "mean_absolute_difference_as_percent_of_the_mean_size": 0.1, "mean_absolute_difference_in_changes_between_members_as_percent_of_their_mean_size": 1.8}}}, {"quantity": "the threshold at 0 K of dissociative attachment, with the electron on what remains, in eV", "methods_and_checks": ["A threshold is the least energy that an electron has to bring for the parts at rest, with no barrier or resonance calculated, and a negative one means that the step gives out energy. Single points in PySCF, in a triple-zeta basis with diffuse functions (quadruple zeta for CCSD(T)), on ωB97X-D3(BJ) structures, with a shared spin–orbit shift and, unless the value is vertical, zero-point energy. A member may never have been made. Each ion has the lowest form that any start reached. Other isomers weren't searched for, and may lie lower. Thresholds of attachment aren't checked against measurements."], "members": [{"member": "e⁻ + C2H3 → CH2⁻ + CH", "ωB97M-V": 6.4, "PBE0-D3(BJ)": 6.63, "r²SCAN-D4": 6.59, "B2GP-PLYP-D3(BJ)": 6.45, "CCSD(T)": 6.35}, {"member": "e⁻ + CF2=CH → CF2⁻ + CH", "ωB97M-V": 4.66, "PBE0-D3(BJ)": 4.98, "r²SCAN-D4": 4.95, "B2GP-PLYP-D3(BJ)": 4.69, "CCSD(T)": 4.65}], "agreement": {"margin": 0.05, "all methods": {"on_each_member's_sign": {"agree": 2, "disagree": 0}, "on_each_pair's_order": {"agree": 1, "disagree": 0}}, "PBE0-D3(BJ) against ωB97M-V": {"on_each_member's_sign": {"agree": 2, "disagree": 0}, "on_each_pair's_order": {"agree": 1, "disagree": 0}, "mean_difference": 0.275, "mean_absolute_difference_as_percent_of_the_mean_size": 5.0, "mean_absolute_difference_in_changes_between_members_as_percent_of_their_mean_size": 5.2}, "r²SCAN-D4 against ωB97M-V": {"on_each_member's_sign": {"agree": 2, "disagree": 0}, "on_each_pair's_order": {"agree": 1, "disagree": 0}, "mean_difference": 0.24, "mean_absolute_difference_as_percent_of_the_mean_size": 4.3, "mean_absolute_difference_in_changes_between_members_as_percent_of_their_mean_size": 5.7}, "B2GP-PLYP-D3(BJ) against ωB97M-V": {"on_each_member's_sign": {"agree": 2, "disagree": 0}, "on_each_pair's_order": {"agree": 1, "disagree": 0}, "mean_difference": 0.04, "mean_absolute_difference_as_percent_of_the_mean_size": 0.7, "mean_absolute_difference_in_changes_between_members_as_percent_of_their_mean_size": 1.1}, "CCSD(T) against ωB97M-V": {"on_each_member's_sign": {"agree": 2, "disagree": 0}, "on_each_pair's_order": {"agree": 1, "disagree": 0}, "mean_difference": -0.03, "mean_absolute_difference_as_percent_of_the_mean_size": 0.5, "mean_absolute_difference_in_changes_between_members_as_percent_of_their_mean_size": 2.3}}}]}